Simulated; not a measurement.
{"fragment": "SiH2N(CH3)2", "formula": "SiC2H8N", "face": "C54-TiSi₂(111)", "about": "Part of a network of reactions for the thermal atomic layer deposition of TiSi2 on itself. The slab was cut from the crystal at rev-vdW-DF2's lattice (a = 4.805, b = 8.267, c = 8.541 Å), and is 6.9 Å thick, with its lowest 42% of atoms held and Si outermost. In rev-vdW-DF2 it had the lowest surface energy of 26 endings of 9 low-index faces that aren't polar, each in its smallest cell, at chemical potentials midway between those of the film's equilibria with its two neighbouring solids. In rev-vdW-DF2's tests of this slab with Cl, CO and an adatom, a finer k-mesh than the energies' moved an energy of adsorption by up to 0.01 eV (1.1%), a wider cell (where the site was the same) by 0.006 eV (0.5%), and more held layers by 0.04 eV (3.5%), where the percentages are of those energies' mean size. The film is taken to be this form of the crystal, though it may grow in another, or be amorphous.", "method": "Plane-wave PAW DFT. rev-vdW-DF2 made the structures and vibrations, from starts that learned potentials proposed, and r²SCAN+rVV10, optB88-vdW and RPBE are single points on those structures. optB88-vdW is close kin to rev-vdW-DF2, so their agreement shows little, and RPBE has no dispersion, so it binds large fragments too weakly. A star marks what is adsorbed. Each fragment is alone in its cell on a clean face, where a film that grows is crowded and rough. Energies are electronic, with no zero-point energy unless they say so. The slab is Ti24Si48, with its lowest 30 atoms held, in a cell of 1.36 nm² by 25 Å, with a dipole correction. Its k-mesh is 2×2 shifted for structures and 3×3 for energies, which are extrapolated from a Gaussian smearing of 0.2 eV. Each energy had a search for lower electronic states. rev-vdW-DF2's also tested for a magnet, and the other methods have spin only where it found one. Free molecules and solids were relaxed in rev-vdW-DF2 too, in cells and meshes of their own, and each method has one cutoff for them and the slab. Atoms count as bonded within 1.22 times the sum of their covalent radii plus 0.1 Å, and hollows of different stacking aren't told apart. Wavenumbers are with the slab held still, so by the reduced mass the stretch of a bond to one of its atoms is too low, by up to about half where that atom is much the lighter.", "search": "The learned potential PET-MAD relaxed 112 starts, which were made by docking it at random sites. It then tried 64 changes to the lowest. Another learned potential relaxed 144 more starts. DFT relaxed 5 of the proposed structures.", "known_errors": ["Against 9 binding energies of H, O and small molecules on Ru, Rh and Ir, derived from measurements, the mean absolute error was 0.33 eV (29% of the mean size) in rev-vdW-DF2, 0.49 (43%) in r²SCAN+rVV10, 0.33 (29%) in optB88-vdW and 0.29 (25%) in RPBE. In rev-vdW-DF2, all of them were too strong. RPBE's error is mostly that of NH₃ and two alkanes, which it binds too weakly or not at all. In rev-vdW-DF2, 7 differences between them of over 0.2 eV (0.61 on average) were 25% off, and 100% had the right sign. So rev-vdW-DF2 missed our pass mark (0.2 eV and 25%, with differences under 50% off and 85% right in sign). Trends between faces are barely tested. No measured case had a halogen, a precursor or a large ligand, or was on Mo or a compound.", "A random 75 early fragments were searched again, about three times as hard and from another seed. In rev-vdW-DF2 that found a state over 0.1 eV lower (3% of a mean formation energy) in 6 of them, by at most 0.8 eV. The larger ones among them had had about 50 to 65 starts on PET-MAD, where later ones have 112."], "formation_energy_eV": {"reaction": "2 CH4(g) + NH3(g) + SiH4(g) → SiH2N(CH3)2* + 3.5 H2(g)", "rev-vdW-DF2": 0.35, "r²SCAN+rVV10": 0.59, "optB88-vdW": 0.36, "RPBE": 1.77, "range": "1.42 eV, 185% of their mean size (0.24 eV without RPBE)", "signs": "agree"}, "in_rev-vdW-DF2": {"bonded": "N to 1 Si; Si to 2 Si and 1 Ti", "bonds_to_the_slab_Å": {"N5–Si(s)": [1.96], "Si10–Ti(s)": [2.6], "Si10–Si(s)": [2.79, 2.93]}, "own_bonds_Å": {"C1–N5": 1.48, "N5–C6": 1.48, "N5–Si10": 1.92, "Si10–H11": 1.51, "Si10–H12": 1.51}, "bader_charge_e": -0.44, "bader_charges_e": {"C1": 0.29, "N5": -1.5, "C6": 0.29, "Si10": 1.65}, "work_function_eV": {"clean": 4.68, "with_it": 4.14}, "d_band_centre_of_the_bonded_atoms_when_clean_eV": 1.13, "largest_move_of_a_slab_atom_Å": 0.23, "poses_and_their_eV_above_it_on_the_structures_mesh": [["N to 1 Si; Si to 2 Si and 1 Ti", 0.0], ["N to 1 Si; Si to 1 Si and 1 Ti", 0.02], ["Si to 1 Si and 1 Ti; H to 1 Ti", 0.58]], "structure_Å": "C1 0.00 0.00 2.50; H2 0.66 0.88 2.48; H3 0.43 -0.77 1.84; H4 -0.07 -0.40 3.52; N5 -1.34 0.38 2.01; C6 -1.94 1.41 2.88; H7 -2.06 1.02 3.90; H8 -2.92 1.71 2.49; H9 -1.28 2.30 2.90; Si10 -2.50 -1.10 1.61; H11 -1.87 -2.19 2.44; H12 -3.69 -0.65 2.40; Si(s) -1.33 0.96 0.14; Ti(s) -2.65 -1.07 -0.98; Si(s) -4.30 -2.74 -0.02"}, "run_times": ["a search for a fragment's poses with the learned potential PET-MAD (84 atoms): 416 s on 16 vCPUs (AMD EPYC).", "relaxations with a learned potential, and not DFT (84 atoms): 15 s on one shared H100.", "rev-vdW-DF2 relaxation of a slab, 6 runs (72 to 84 atoms): 25 to 293 s each on 16 vCPUs (AMD EPYC).", "rev-vdW-DF2 single point on a slab, with a search for lower electronic states, 3 runs (72 to 84 atoms): 14 to 272 s each on 16 vCPUs (AMD EPYC).", "r²SCAN+rVV10 single point on a slab, with a search for lower electronic states, 2 runs (72 to 84 atoms): 85 to 154 s each on 16 vCPUs (AMD EPYC).", "optB88-vdW single point on a slab, with a search for lower electronic states, 2 runs (72 to 84 atoms): 27 to 51 s each on 16 vCPUs (AMD EPYC).", "RPBE single point on a slab, with a search for lower electronic states, 2 runs (72 to 84 atoms): 19 to 41 s each on 16 vCPUs (AMD EPYC).", "rev-vdW-DF2 force constants of an adsorbate by finite differences in the DFT code, 2 runs (84 atoms): 563 to 654 s each on 16 vCPUs (AMD EPYC)."]}